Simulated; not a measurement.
{"formula": "Lu4Zr3O12", "space_group": "P1", "property": "Seebeck coefficient against doping and temperature", "of": {"carriers": "electrons"}, "method": {"name": "Boltzmann equation at a constant relaxation time, on HSE06's bands with spin–orbit coupling, as our own script fitted them to its levels and r²SCAN's", "program": "The DFT code and BoltzTraP2 26.3.1", "known_error": "In our only tests with gaps over 1 eV in r²SCAN, on three oxides and TiCoSb, whose gaps reach 2.2 eV, it fell short of all 14 measured coefficients, typically by a third."}, "notes": ["BoltzTraP2 interpolated the bands from 119 k-points that symmetry leaves distinct, and misses further points near the edges by about 5 meV.", "Each mass is that of one parabolic band with as many electrons and the same conductivity or Seebeck coefficient.", "The values without an axis are for grains of all orientations side by side. In so low a symmetry the axes are the conductivity's principal ones, which are found anew at each doping and temperature.", "While one sign of carrier conducts, the coefficient depends on how the relaxation time changes with energy, and not on its length. The second set of values has scattering in proportion to the density of states, which in doped crystals missed measurements by more, nearly always falling short, and sometimes had the wrong sign.", "Doping only moves the Fermi level in the static crystal's bands, which is crude at 10²¹ per cm³. Phonon drag and polarons are left out, and whether the crystal can be so doped or so heated isn't calculated.", "The remaining notes are on the crystal's structure and ground state.", "The gap in r²SCAN is typically 20 to 30% too narrow, by our tests."], "caution": "Some of these results are doubtful; see the notes after them.", "values": {"net_doping_per_cm3": [1e+18, 1e+19, 1e+20, 1e+21], "seebeck_coefficient_microvolt_per_K": {"300 K": [-675, -477, -283, -113], "600 K": [-757, -558, -361, -167], "900 K": [-800, -601, -403, -207]}, "seebeck_coefficient_with_scattering_by_density_of_states_microvolt_per_K": {"300 K": [-596, -398, -204, -40], "600 K": [-695, -497, -300, -112], "900 K": [-753, -555, -357, -166]}, "seebeck_coefficient_by_axis_microvolt_per_K": {"best conducting": {"300 K": [-654, -456, -263, -116], "600 K": [-750, -552, -356, -172], "900 K": [-796, -598, -399, -202]}, "second": {"300 K": [-716, -520, -332, -119], "600 K": [-769, -570, -370, -160], "900 K": [-798, -600, -401, -205]}, "third": {"300 K": [-668, -468, -264, -96], "600 K": [-751, -552, -355, -169], "900 K": [-809, -610, -413, -222]}}, "conductivity_over_relaxation_time_1e18_per_ohm_m_s": {"300 K": [0.0075, 0.075, 0.72, 5.6], "600 K": [0.0042, 0.042, 0.41, 3.5], "900 K": [0.0029, 0.029, 0.28, 2.5]}, "conductivity_over_relaxation_time_by_axis_1e18_per_ohm_m_s": {"best conducting": {"300 K": [0.011, 0.11, 1.0, 7.0], "600 K": [0.0053, 0.053, 0.52, 4.5], "900 K": [0.0036, 0.036, 0.35, 3.2]}, "second": {"300 K": [0.0061, 0.061, 0.63, 6.2], "600 K": [0.0045, 0.045, 0.45, 3.8], "900 K": [0.0031, 0.031, 0.31, 2.7]}, "third": {"300 K": [0.0056, 0.055, 0.53, 3.4], "600 K": [0.0028, 0.028, 0.27, 2.2], "900 K": [0.0019, 0.019, 0.19, 1.7]}}, "fermi_level_above_the_conduction_band_bottom_eV": {"300 K": [-0.14, -0.08, -0.02, 0.06], "600 K": [-0.35, -0.23, -0.11, 0.02], "900 K": [-0.59, -0.41, -0.23, -0.04]}, "conductivity_mass_in_electron_masses": {"300 K": [3.8, 3.8, 3.9, 5.1], "600 K": [6.7, 6.7, 6.8, 8.1], "900 K": [9.8, 9.9, 10, 11]}, "seebeck_mass_in_electron_masses": {"300 K": [4.1, 4.1, 4.1, 4.2], "600 K": [3.8, 3.8, 3.8, 3.6], "900 K": [3.6, 3.6, 3.6, 3.4]}, "highest_power_factor_over_relaxation_time_1e10_W_per_m_K2_s": {"300 K": 8.2, "600 K": 10, "900 K": 11}, "doping_at_that_power_factor_per_cm3": {"300 K": 5e+20, "600 K": 8e+20, "900 K": 1e+21}, "seebeck_coefficient_at_that_power_factor_microvolt_per_K": {"300 K": -166, "600 K": -189, "900 K": -207}, "gap_of_these_bands_eV": 5.94}, "structure": {"cell": {"a": 6.299, "b": 6.316, "c": 6.323, "alpha": 99.11, "beta": 99.59, "gamma": 99.35}, "sites": [["Lu", "1a", 0, 0, 0], ["Lu", "1a", 0.0888, 0.5499, 0.2497], ["Lu", "1a", 0.5334, 0.2961, 0.1751], ["Lu", "1a", 0.7014, 0.8251, 0.469], ["Zr", "1a", 0.2505, 0.0791, 0.5487], ["Zr", "1a", 0.3924, 0.6916, 0.8607], ["Zr", "1a", 0.7807, 0.3843, 0.7216], ["O", "1a", 0.0733, 0.5954, 0.9026], ["O", "1a", 0.2138, 0.256, 0.2942], ["O", "1a", 0.3155, 0.7618, 0.544], ["O", "1a", 0.3358, 0.0069, 0.9359], ["O", "1a", 0.4482, 0.3698, 0.7642], ["O", "1a", 0.4697, 0.6304, 0.1752], ["O", "1a", 0.5707, 0.1211, 0.4586], ["O", "1a", 0.7136, 0.7542, 0.8036], ["O", "1a", 0.817, 0.5025, 0.442], ["O", "1a", 0.8163, 0.2733, 0.0268], ["O", "1a", 0.9744, 0.125, 0.6782], ["O", "1a", 0.9806, 0.8699, 0.2945]], "relaxed_in": "r²SCAN", "starting_structure": "a guess, made by putting other elements into another crystal's structure, and relaxing or resizing it with learned potentials"}, "ground_state": {"method": "r²SCAN", "program": "dft", "energy_above_hull_meV_per_atom": 0, "magnetic_order": "none"}, "notes_on_the_results": {"notes": ["The bands are r²SCAN's, corrected by a fit to HSE06's own levels at 64 k-points. Near the edges the fit misses a point that is left out of it by about 21 meV, on average.", "The bands have a gap of 5.94 eV, against a gap of 4.55 eV in r²SCAN with spin–orbit coupling.", "Within 0.3 eV of their bottom, the conduction bands have minima at the zone-boundary point k = (−0.5, 0.5, 0.5) (one valley), at the zone-boundary point k = (0.5, 0, 0) (one valley, 0.05 eV higher), at Γ (one valley, in one spin–orbit branch, 0.12 eV higher), at a point near k = (0.05, −0.1, 0.02) (2 valleys, in one spin–orbit branch, 0.19 eV higher) and further off at other points. Here k is in the reciprocal axes of the conventional cell. Near the valence band's top the fit misses one of HSE06's own levels by 69 meV. Valleys with a barrier of under 15 meV between them count as one. Where the coupling parts the spins, a valley that is named for a point may lie beside it.", "The highest power factor is sought among the dopings of 10¹⁷ to 10²¹ per cm³ that give the coefficient the carriers' own sign, and leave the Fermi level within 0.5 eV of the gap. At 900 K it is still rising at one of those limits."]}, "run_times": {"this_property": ["r²SCAN+SOC single point with band energies, 6 runs (19 atoms, 48 k-points): from 34 s (bands at 10 k-points) to 73 s (bands at 68 k-points) on 16 vCPUs (AMD EPYC), summing to 5.2 min.", "Gaussian-process model of a hybrid's correction to the bands, 5 runs: 2 to 5 s each on 4 vCPUs (AMD EPYC), summing to 15 s.", "HSE06+SOC single point with band energies, 8 runs (19 atoms, 18 k-points, light settings): from 99 s (bands at 6 k-points) to 2.3 min (bands at 9 k-points) on 32 vCPUs (AMD EPYC), summing to 15 min.", "BoltzTraP2, band interpolation and Boltzmann transport (19 atoms, 56 bands, 119 irreducible k-points): 23 s on 4 vCPUs (AMD EPYC).", "BoltzTraP2, band interpolation and search for valleys (19 atoms, 56 bands, 119 irreducible k-points): 6 s on 4 vCPUs (AMD EPYC).", "Together these used 9.5 vCPU-hours."]}}